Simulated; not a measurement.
{"formula": "MgGe2O5", "space_group": "P-1", "property": "point defect", "of": {"defect": "interstitial Mg"}, "method": {"name": "r²SCAN supercell at one k-point, searched from several starting structures in PBEsol, corrected for its size, and set against HSE06's band edges", "program": "VASP 6.6.1, with our DFT code for the band edges and the permittivity, and pydefect 0.10.1 for the correction"}, "notes": ["Charges from +2 to 0 were calculated, in a supercell of 80 atoms whose images lie 9.6 Å apart. There, at one mean-value k-point, away from Γ, VASP relaxed seven defect structures with PBEsol, and then, with r²SCAN, the best at each charge that the defect held. A relaxation stops, often at its first step in the second functional, once it is predicted to gain under 4 meV more in the first or 8 meV in the second, and that gain is counted. One that runs out of steps may have up to 50 meV left. The size correction (after Kumagai and Oba) uses a static permittivity of 10.5 to 12.9 by axis.", "Only its likeliest places were calculated, so a lower one may have been missed. Only the nearest neighbours are listed, so longer bonds may be left out. HSE06 often makes so wide a gap too narrow, by a few tenths of an eV or, in the widest, by over 2 eV, so levels may lie further from one edge or both than is given, and one just inside the true gap may be missed. The edges' error also passes into the formation energies of charged states, and of those with a shallow or localised carrier.", "The remaining notes are on the crystal's structure and ground state.", "The gap in r²SCAN is typically 20 to 30% too narrow, by our tests."], "caution": "Some of these results are doubtful; see the notes after them.", "values": {"host_band_gap_eV": 4.66, "stable_charges": [2, 0], "further_charges_may_be_stable": true, "transition_levels": [{"charges": "+2/0", "above_valence_band_eV": 4.04, "below_conduction_band_eV": 0.62}], "formation_energy_with_fermi_level_at_valence_band_top_eV": {"+2": -3.06, "0": 5.02}, "formation_energy_with_fermi_level_in_mid_gap_eV": 1.6, "growth_for_these_energies": {"favours_the_defect": "most", "chemical_potentials_from_elements_at_0_K_eV": {"Mg": -3.58}, "in_equilibrium_with": ["the phases into which the crystal would decompose, in its place", "elemental Ge", "solid GeO₂ from the Materials Project", "solid MgGeO₃ from the Materials Project"]}, "opposite_growth": {"chemical_potentials_from_elements_at_0_K_eV": {"Mg": -5.2}, "in_equilibrium_with": ["the phases into which the crystal would decompose, in its place", "O₂ gas at 1000 K and 1 bar", "solid GeO₂ from the Materials Project", "solid MgGeO₃ from the Materials Project"], "adds_to_formation_energy_eV": 1.63}}, "structure": {"cell": {"a": 5.081, "b": 5.491, "c": 6.727, "alpha": 105.87, "beta": 97.64, "gamma": 111.55}, "sites": [["Mg", "2i", 0.3628, 0.7321, 0.2604], ["Ge", "1a", 0, 0, 0], ["Ge", "1b", 0, 0, 0.5], ["Ge", "2i", 0.3083, 0.678, 0.7593], ["O", "2i", 0.0087, 0.356, 0.1507], ["O", "2i", 0.1215, 0.9542, 0.2504], ["O", "2i", 0.2847, 0.8559, 0.5776], ["O", "2i", 0.3122, 0.359, 0.6218], ["O", "2i", 0.408, 0.1965, 0.0045]], "relaxed_in": "r²SCAN", "starting_structure": "a guess, made by putting other elements into another crystal's structure, and relaxing or resizing it with learned potentials"}, "ground_state": {"method": "r²SCAN", "program": "our DFT code", "energy_above_hull_meV_per_atom": 33, "magnetic_order": "none"}, "notes_on_the_results": {"notes": ["Aligned by the mean electrostatic potential, HSE06's valence-band top lies 0.89 eV below r²SCAN's, and its conduction-band bottom 0.30 eV above r²SCAN's, whose gap is 3.48 eV with the supercell's settings. Unless it is said below, a deep level stays put while those edges move, so its depth changes by that edge's shift.", "The level (+2/0) takes more than one electron at once, but there the charge +1 lies 0.02 eV higher with its electron self-trapped (and its self-interaction taken out), so near that a negative U isn't shown.", "At a charge of +2, it has 6 O at 1.94 to 2.07 Å. At a charge of 0, it has 5 O at 1.85 to 2.26 Å.", "These energies put the crystal 33 meV per atom above its competing phases of other formulas, so it is taken as level with them, which narrows the chemical potentials' range or fixes them. From its element at 0 K, whatever else that would form, it costs 3.57 eV less.", "The following capture's numbers are only for information, and aren't settled, since one of its two states is never stable. At a charge of +1 the defect can capture a hole from the valence-band top, which frees 4.06 eV. The atoms then move, by 2.2 amu^½ Å in mass-weighted distance, and give 1.45 eV to phonons, so the emission peaks at 2.61 eV. Of that relaxation, 0.41 eV is the correction for the cell's size, mostly for the ions' polarisation beyond it. The motion and its forces are only those within the cell. By the forces that set off that motion, the phonons' mean energy is 73 meV, and so the Huang–Rhys factor is 20. That makes the band 0.76 eV wide at half its height in the cold, and 0.81 eV at 300 K. The two states' parabolas cross 1.2 eV up, which is the classical barrier to capture without light. Any error in HSE06's gap passes into these energies. This capture is at the level (+2/+1), 4.06 eV above the valence-band top and 0.60 eV below the conduction-band bottom. That isn't among the levels above, since the state at a charge of +1 misses being stable by 0.02 eV where it comes nearest. In that state the electron traps itself. 35% of its orbital is on one Ge, with 40% in all on four O nearby. The Ge's 5 bonds to O, of 1.74 to 2.15 Å, lengthen by between 0.05 and 0.27 Å.", "No run was made at a negative charge, since the search stops where PBEsol shows no level of the defect's own for more electrons, so such a state isn't ruled out.", "With the Fermi level at the valence-band top, the formation energy is 1.00 eV at a charge of +1. By these runs that charge is never stable.", "O₂ is taken as no richer than at 1000 K and 1 bar, and all else is at 0 K. With the Fermi level less than 1.53 eV above the valence-band top its energy is below zero, so it would form until it had pushed the Fermi level back.", "The remaining notes are on the crystal's structure and ground state.", "Learned potentials relaxed some other structures of this formula and put them higher, and DFT didn't calculate them, so one may still be lower."], "on_the_method": {"known_error": "This sort of defect wasn't checked systematically, but donors' levels deeper than 0.1 eV were 0.4 eV from measured ones on average, and anion vacancies' 0.6 eV; formation energies were 0.5 eV off for Schottky and Frenkel pairs, nearly all in halides, and a like calculation of neutral oxygen vacancies was 0.8 eV off."}}, "run_times": {"this_property": ["Our DFT code, r²SCAN single point (16 atoms, 60 k-points): 7 s on 4 vCPUs (AMD EPYC).", "Our DFT code, HSE06 single point with band energies (16 atoms, 48 k-points, bands at 1 k-point): 63 s on 16 vCPUs (AMD EPYC).", "Our DFT code, r²SCAN single point with band energies (16 atoms, 120 k-points, bands at 4 k-points): 7 s on 16 vCPUs (AMD EPYC).", "Our DFT code, r²SCAN DFPT Γ-point phonons, permittivity and Born charges with their ground state (16 atoms, 60 k-points, further k-points of its own for the field's response): 37 s on 16 vCPUs (AMD EPYC).", "pydefect, finite-size charge corrections, 12 runs: 2 to 5 s each on 4 vCPUs (AMD EPYC), summing to 33 s.", "Its runs, timed or not, include those on the perfect crystal, and any on an element, but not those behind its hull of competing phases."]}}